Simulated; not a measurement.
{"formula": "LaSbO4", "space_group": "P2_1/c", "property": "point defect", "of": {"defect": "Sb on La's site"}, "method": {"name": "r²SCAN supercell at one k-point, searched from several starting structures in PBEsol, corrected for its size, and set against HSE06's band edges", "program": "VASP 6.6.1, with our DFT code for the band edges and the permittivity, and pydefect 0.10.1 for the correction", "known_error": "This sort of defect wasn't checked systematically, but donors' levels deeper than 0.1 eV were 0.4 eV from measured ones on average, and anion vacancies' 0.6 eV; formation energies were 0.5 eV off for Schottky and Frenkel pairs, nearly all in halides, and a like calculation of neutral oxygen vacancies was 0.8 eV off."}, "notes": ["Charges from +2 to 0 were calculated, in a supercell of 96 atoms whose images lie 10.8 Å apart. There, at one mean-value k-point, away from Γ, VASP relaxed eleven defect structures with PBEsol, and then, with r²SCAN, the best at each charge that the defect held. A relaxation stops, often at its first step in the second functional, once it is predicted to gain under 4 meV more in the first or 8 meV in the second, and that gain is counted. One that runs out of steps may have up to 50 meV left. The size correction (after Kumagai and Oba) uses a static permittivity of 12.4 to 18.3 by axis.", "The remaining notes are on the crystal's structure and ground state.", "The gap in r²SCAN is typically 20 to 30% too narrow, by our tests."], "caution": "Some of these results are doubtful; see the notes after them.", "structure": {"cell": {"a": 5.421, "b": 5.095, "c": 13.672, "beta": 109.52}, "sites": [["La", "4e", 0.1553, 0.1994, 0.1638], ["Sb", "4e", 0.4189, 0.2485, 0.4306], ["O", "4e", 0.0877, 0.1244, 0.333], ["O", "4e", 0.2563, 0.5638, 0.4722], ["O", "4e", 0.3632, 0.0714, 0.5552], ["O", "4e", 0.4948, 0.1045, 0.8136]], "relaxed_in": "r²SCAN", "starting_structure": "a calculated one from the Materials Project"}, "values": {"host_band_gap_eV": 4.96, "stable_charges": [2, 0], "further_charges_may_be_stable": true, "transition_levels": [{"charges": "+2/0", "above_valence_band_eV": 2.14, "below_conduction_band_eV": 2.82}], "formation_energy_with_fermi_level_at_valence_band_top_eV": {"+2": -3.63, "+1": -1.17, "0": 0.65}, "formation_energy_with_fermi_level_in_mid_gap_eV": 0.65, "growth_for_these_energies": {"favours_the_defect": "most", "chemical_potentials_from_elements_at_0_K_eV": {"Sb": -0.45, "La": -6.75}, "in_equilibrium_with": ["solid LaSb₅O₁₂ from the Materials Project"]}, "opposite_growth": {"chemical_potentials_from_elements_at_0_K_eV": {"Sb": -3.1, "La": -7.98}, "in_equilibrium_with": ["O₂ gas at 1000 K and 1 bar", "solid La₃SbO₇ from the Materials Project"], "adds_to_formation_energy_eV": 1.43}, "capture_of_a_carrier": {"charge_before": 2, "captures": "electron", "zero_phonon_line_eV": 2.5, "relaxation_energy_eV": 1.37, "mean_phonon_energy_meV": 45, "huang_rhys_factor": 30.2, "classical_barrier_to_nonradiative_capture_eV": 0.23, "emission_peak_if_radiative_eV": 1.13, "emission_width_at_300_K_eV": 0.7}}, "ground_state": {"method": "r²SCAN", "program": "our DFT code", "energy_above_hull_meV_per_atom": 0, "magnetic_order": "none"}, "notes_on_the_results": {"notes": ["Aligned by the mean electrostatic potential, HSE06's valence-band top lies 0.78 eV below r²SCAN's, and its conduction-band bottom 0.34 eV above r²SCAN's, whose gap is 3.84 eV with the supercell's settings. These values leave out spin–orbit coupling, which hardly changes the ground state's gap. Unless it is said below, a deep level stays put while those edges move, so its depth changes by that edge's shift.", "The level (+2/0) takes more than one electron at once (negative U), and there the charge +1 lies 0.32 eV higher.", "At a charge of +2, it has 6 O at 2.02 to 2.12 Å, where La had 6 O at 2.39 to 2.54 Å, and lies 0.3 Å off the site. At a charge of 0, it has 4 O at 2.06 to 2.31 Å, where La had 6 O at 2.39 to 2.54 Å (of which 2 O are now 2.88 Å away), and lies 0.3 Å off the site.", "At a charge of +2 the defect can capture an electron from the conduction-band bottom, which frees 2.50 eV. The atoms then move, by 5.6 amu^½ Å in mass-weighted distance, and give 1.37 eV to phonons, so the emission peaks at 1.13 eV. Of that relaxation, 0.29 eV is the correction for the cell's size, mostly for the ions' polarisation beyond it. The motion and its forces are only those within the cell. By the forces that set off that motion, the phonons' mean energy is 45 meV, and so the Huang–Rhys factor is 30. That makes the band 0.59 eV wide at half its height in the cold, and 0.70 eV at 300 K. The two states' parabolas cross 0.23 eV up, which is the classical barrier to capture without light. Any error in HSE06's gap passes into these energies. This capture is at the level (+2/+1), 2.46 eV above the valence-band top and 2.50 eV below the conduction-band bottom. That isn't among the levels above, since the state at a charge of +1 misses being stable by 0.32 eV where it comes nearest. In that state, with one unpaired electron and 58% of the atoms' spin on one Sb and two O, it has 6 O at 2.04 to 2.63 Å, where La had 6 O at 2.39 to 2.54 Å, and lies 0.3 Å off the site. Stiff modes rule the phonons' mean energy, so the Huang–Rhys factor is a lower bound. The electron is taken from its band's edge, though by this method it first traps itself in this crystal, by 0.42 eV, which would lower the zero-phonon line by as much. In our tests in GaN, this method's emission peaks were 0.15 to 0.9 eV too low.", "No run was made at a negative charge, since the search stops where PBEsol shows no level of the defect's own for more electrons, so such a state isn't ruled out.", "O₂ is taken as no richer than at 1000 K and 1 bar, and all else is at 0 K. With the Fermi level less than 1.82 eV above the valence-band top its energy is below zero, so it would form until it had pushed the Fermi level back.", "Only the nearest neighbours are listed, so longer bonds may be left out. HSE06 often makes so wide a gap too narrow, by a few tenths of an eV or, in the widest, by over 2 eV, so levels may lie further from one edge or both than is given, and one just inside the true gap may be missed. The edges' error also passes into the formation energies of charged states, and of those with a shallow or localised carrier.", "The remaining notes are on the crystal's structure and ground state.", "Only estimates put some other structures of this formula higher, so one may still be lower. They rest partly on a stored DFT result in ABINIT's r²SCAN, shifted by a fit to the scale of our DFT code's r²SCAN, and partly on a structure that a learned potential relaxed, and DFT didn't."]}, "run_times": {"this_property": ["Our DFT code, r²SCAN single point (24 atoms, 32 k-points): 17 s on 4 vCPUs (AMD EPYC).", "Our DFT code, HSE06 single point (24 atoms, 18 k-points): 1.7 min on 16 vCPUs (AMD EPYC).", "Our DFT code, r²SCAN single point with band energies (24 atoms, 60 k-points, bands at 4 k-points): 11 s on 16 vCPUs (AMD EPYC).", "Our DFT code, r²SCAN DFPT Γ-point phonons, permittivity and Born charges with their ground state (24 atoms, 32 k-points, further k-points of its own for the field's response): 80 s on 16 vCPUs (AMD EPYC).", "pydefect, finite-size charge corrections, 10 runs: 2 to 3 s each on 4 vCPUs, summing to 23 s.", "Its runs, timed or not, include those on the perfect crystal, and any on an element, but not those behind its hull of competing phases."]}}